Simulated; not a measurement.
{"formula": "ZrW2O8", "space_group": "P2_13", "property": "relaxed structure and ground state", "method": {"name": "LDA", "program": "dft", "in_general": "The crystal is relaxed with density functional theory in a plane-wave PAW code, using LDA, the local density approximation, with spin. DFT starts from a learned potential's guess (PET-MAD or PET-OMat) where that lies near the starting structure, and from the starting structure too where the guess goes far. A few collinear magnetic orders are tried wherever a moment survives, and the relaxation keeps the starting symmetry unless such an order lowers it. All this is at 0 K, for perfectly ordered crystals, without zero-point energy, spin–orbit coupling, a Hubbard U or long-range dispersion forces.", "caveats": ["Its PAW files were made for PBE, and in tests two programs' LDA formation energies typically differed by 0.01 eV per atom, and by 0.02 in oxides."]}, "structure": {"cell": {"a": 9.122}, "sites": [["Zr", "4a", 0.2532, 0.2532, 0.2532], ["W", "4a", 0.5912, 0.5912, 0.5912], ["W", "4a", 0.8457, 0.8457, 0.8457], ["O", "4a", 0.4826, 0.4826, 0.4826], ["O", "4a", 0.7358, 0.7358, 0.7358], ["O", "12b", 0.033, 0.8017, 0.814], ["O", "12b", 0.0467, 0.3062, 0.1897]], "relaxed_in": "LDA", "starting_structure": "a measured one from the Crystallography Open Database", "before_relaxation": {"space_group": "P2_13", "cell": {"a": 9.155}, "sites": [["Zr", "4a", 0.2515, 0.2515, 0.2515], ["W", "4a", 0.5913, 0.5913, 0.5913], ["W", "4a", 0.8509, 0.8509, 0.8509], ["O", "4a", 0.4833, 0.4833, 0.4833], ["O", "4a", 0.7414, 0.7414, 0.7414], ["O", "12b", 0.0381, 0.8058, 0.82], ["O", "12b", 0.0427, 0.3026, 0.1883]]}}, "values": {"volume_Å3_per_atom": 17.25, "density_g_per_cm3": 5.14, "formation_energy_eV_per_atom": -2.711, "band_gap_eV": 3.64, "least_direct_gap_eV": 3.71, "magnetic_order": "none"}, "measured": ["Measured at an unlisted temperature: a = 9.155 Å (Acta Crystallographica C 51, 2210, 1995; COD 1000396). The relaxed volume is 1.1% smaller. In the measured cell, the relaxed fractional coordinates put every atom within 0.09 Å of its measured place."], "notes_on_the_results": {"notes": ["Relaxed ZrW₂O₈: space group P2_13, 44 atoms in the primitive cell, 17.25 Å³ per atom, 5.14 g/cm³", "Neighbours: Zr has 6 O (3 at 2.03 and 3 at 2.09 Å) [ZrO₆ octahedron]. W1 has 5 O (1 at 1.72, 3 at 1.81 and 1 at 2.28 Å) [WO₅ trigonal bipyramid]. W2 has 4 O (1 at 1.74 and 3 at 1.78 Å) [WO₄ tetrahedron]. O1 has 1 W at 1.72 Å. O2 has 2 W at 1.74 and 2.28 Å (180° apart). O3 and O4 have 1 W at 1.78 to 1.81 Å and 1 Zr at 2.03 to 2.09 Å (W–O–Zr 156 to 174°). The shortest Zr–W distance is 3.75 Å.", "Formation energy: −2.711 eV per atom, from ω-Zr (space group P6/mmm; LDA puts this form 15 meV per atom lower than hcp Zr), bcc W (space group Im-3m) and O₂ molecules.", "Magnetism: no moments survive from a start with parallel spins.", "Band gap (LDA): 3.64 eV, indirect, from R to a point near k = (0.43, 0, 0). The least direct gap is 3.71 eV, at a point near k = (0.43, 0, 0). Here k is in the reciprocal axes of the conventional cell."]}, "run_times": {"this_calculation": ["The learned potential PET-MAD, first guess at the structure, which DFT may not use (44 atoms): 13 s on 4 vCPUs (Intel Xeon).", "LDA single point, 2 runs (44 atoms): 33 s (54 k-points) and 37 s (3×3×3 k-mesh, spin-polarised) on 4 vCPUs (AMD EPYC).", "LDA relaxation (44 atoms, 3×3×3 k-mesh, 6 steps): 10 s on 16 vCPUs (AMD EPYC).", "LDA single point with band energies, 3 runs (44 atoms, 3×3×3 k-mesh): from 20 s (bands at 32 k-points) to 35 s (bands at 34 k-points) on 16 vCPUs (AMD EPYC), summing to 80 s.", "Together these used 30 vCPU-minutes."]}}